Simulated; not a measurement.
{"what": "The least recoil energy that knocks Hf off a surface, as in sputtering and in the ion step of plasma atomic layer etching", "surface": "bare HfN(100)", "kick": "It's given to the Hf atom, along the outward normal.", "series": "Other records change the material, its ending, the modifier, its coverage, the kicked atoms or the angle.", "method": "Born–Oppenheimer molecular dynamics in plane-wave PAW DFT, with r²SCAN in VASP, a cutoff of 400 eV and no dipole correction. It has a shifted 2×2 mesh, Gaussian smearing of 0.2 eV, whose free energy it follows, and the PAW files Hf_pv and N.", "search": "The kicked atoms are given one common velocity, and the rest start still, at 0 K. Velocity Verlet moves them on VASP's forces, with no thermostat and a time step that keeps each move under about 0.1 Å. As bonds stretch, the electrons are solved again from spin-polarised starts, and a lower state is taken. A trial near the threshold then goes back to about where that state became the lower. The energy that it still gains is added to the outward motion of the kicked atoms and their ligands. A trial ends once the leading atom has turned back, or has come clear, with whatever it carries, by 2.5 Å more than the covalent radii's sum and at least 4 Å, or by 0.8 Å less once it's over the whole slab and pulled by under 0.2 eV/Å. One that does neither in 1.6 ps or 700 steps, or that nears the slab's next image, counts as not leaving. One that is clear counts as leaving if it has energy to spare. That is its kinetic energy along the normal, less the binding that remains and the numerical drift of the total energy, of which a hot molecule, or one with atoms that weren't kicked, is charged only its rise's share. The binding comes from the slab and the fragment calculated apart, each neutral and as it stands. Kicks are tried until one that takes it off and one that doesn't lie within 6%. That assumes that a stronger kick never does less, which can fail where the atom runs into others or can take them with it. Where that seemed likely, a weaker kick was tried too.", "limits": "This is one site and one direction, and counts only the first flight. What leaves is taken to be neutral, and the electrons stay in their lowest state that was found. Their total spin is free to change, which a real flight may be too quick for, and would then cost more. There are no vibrations, which would spread the threshold, and no spin–orbit coupling, which would lower it for a heavy open-shell atom. It isn't the ion energy at which sputtering begins, since an ion passes on only part of its energy, and that has to be turned outwards.", "check_against_measurements": "Three thresholds in r²SCAN were checked against electron-beam damage. A threshold's largest part is the energy to free an atom, which was checked by 24 elements' cohesive energies, without zero-point or spin–orbit terms. In r²SCAN those are a mean of 0.36 eV (6%) off, and the differences between elements 0.51 eV (25%), of which 94% have the right sign. The three thresholds meet the marks that were set beforehand, and those differences miss theirs, of 20%. Neither check has a surface of this sort, so it's unchecked.", "slab": "Hf₃₂N₃₂, over 82 Å². The slab was cut from the bulk crystal, with 4 atomic layers. The lowest 2 are held at the bulk's places. Its lattice is r²SCAN+rVV10's, from our DFT code. Its free atoms were relaxed in r²SCAN in VASP, to a largest force of 0.03 eV/Å.", "threshold_in_r²SCAN": {"eV": 10.0, "between_eV": [9.953, 10.5], "found": "where the spare energy vanishes, by interpolation", "the_Hf_leaves_just_above_it_as": "Hf", "ratio_to_the_frozen_removal_energy": 1.06}, "the_kicked_atoms": {"about": "In r²SCAN, before the kick. Bonds are judged by distance, up to 1.25 times the covalent radii's sum, but none is counted between a compound's cations, and only one for an H on a non-metal. Bader's charges scatter by about 0.1 e between like atoms.", "kicked_mass_Da": 178.5, "depth_of_the_Hf_under_the_highest_atom_Å": 0.14, "bonds_to_the_rest_Å": {"Hf–N": [2.16, 2.26, 2.26, 2.26, 2.26]}, "Bader_charges_e": {"the_kicked_Hf": 1.97, "mean_of_the_atoms_that_hold_it": {"N": -1.92}}}, "frozen_removal_energy": {"about": "The energy to take the kicked atoms far away with every atom frozen, theirs and the slab's, as single points on the r²SCAN structure. The slab and the free atoms are each neutral, and each the lowest that a few starting spins led to. The other methods start from r²SCAN's electronic states, and only rVV10 has long-range dispersion. Nothing relaxes, so it's more than a desorption energy.", "eV": {"r²SCAN": 9.47, "r²SCAN+rVV10": 9.9, "PBEsol": 10.74, "RPBE": 8.46}, "the_methods": "agree that it costs energy", "spread_eV": 2.28, "spread_%_of_r²SCAN's": 24.0, "moments_in_r²SCAN_μB": {"free Hf": 2, "the slab that is left": 0.03}}, "trials_in_r²SCAN": [{"kick_eV": 9.953, "outcome": "Hf comes clear, but would fall back", "after_fs": 390, "steps_calculated": 145, "highest_rise_Å": 4.31, "kinetic_energy_along_the_normal_eV": 0.09, "binding_that_remains_eV": 0.19, "spare_eV": -0.06, "gained_by_changes_of_spin_state_eV": 0.03, "drift_of_the_total_energy_%_of_the_kick": -0.4}, {"kick_eV": 10.5, "outcome": "Hf leaves", "after_fs": 263, "steps_calculated": 115, "highest_rise_Å": 4.36, "kinetic_energy_along_the_normal_eV": 0.74, "binding_that_remains_eV": 0.19, "spare_eV": 0.47, "gained_by_changes_of_spin_state_eV": 0.06, "drift_of_the_total_energy_%_of_the_kick": 0.7}, {"kick_eV": 13.56, "outcome": "Hf leaves", "after_fs": 175, "steps_calculated": 65, "highest_rise_Å": 4.55, "kinetic_energy_along_the_normal_eV": 3.8, "binding_that_remains_eV": 0.18, "spare_eV": 3.61, "gained_by_changes_of_spin_state_eV": 0.36, "drift_of_the_total_energy_%_of_the_kick": 0.1}], "the_slowest_flight_that_left": {"about": "In r²SCAN, after the kick of 10.5 eV. The rise, the kinetic energy and the pull are along the normal, for the centre of mass of the kicked atoms with any ligands that hung on them, less any that have broken away. Their moment is that within the PAW spheres, which hold only part of it.", "columns": ["fs", "rise_Å", "kinetic_energy_eV", "the_cell's_potential_energy_eV", "pull_back_eV_per_Å", "moment_μB"], "rows": [[16.08, 0.53, 9.69, 0.79, 2.19, 0.34], [32.89, 1.06, 8.03, 2.34, 4.3, 0.44], [49.74, 1.51, 5.69, 4.44, 5.72, 0.4], [72.19, 2.0, 3.38, 6.12, 3.49, 0.36], [103.07, 2.53, 2.3, 7.11, 1.46, 1.2], [136.75, 3.02, 1.61, 8.12, 1.26, 1.27], [178.86, 3.53, 1.14, 8.83, 0.65, 1.34], [226.57, 4.02, 0.85, 8.79, 0.51, 1.41]], "hardest_pull_eV_per_Å": 5.72, "at_a_rise_of_Å": 1.51, "as_Hf_comes_clear": {"angle_from_the_normal_deg": 0, "kinetic_energy_of_its_sideways_motion_eV": 0.0, "kinetic_energy_of_the_slab_eV": 0.77, "largest_move_of_an_atom_of_the_slab_Å": 0.18}}, "least_energy_of_a_particle_that_could_give_the_kick": {"about": "By the kinematics of one elastic head-on collision, from the r²SCAN threshold. They hold only for one direct hit from behind the atom, as by an electron that has crossed a thin foil, and aren't thresholds for a plasma's ions.", "an_ion_eV": {"He": 117.0, "Ne": 27.4, "Ar": 16.7, "Kr": 11.5, "Xe": 10.2}, "an_electron_keV": 535.0}, "tests_of_the_method": {"The frozen removal energy in r²SCAN on a shifted 4×4 mesh": {"eV": 9.77, "difference_eV": 0.3, "difference_%": 3.1}}, "structure": {"about": "In Å, with atoms counted from 0.", "cell": [[9.03, 0.0, 0.0], [0.0, 9.03, 0.0], [0.0, 0.0, 20.8]], "symbols": ["Hf", "Hf", "Hf", "Hf", "Hf", "Hf", "Hf", "Hf", "N", "N", "N", "N", "N", "N", "N", "N", "Hf", "Hf", "Hf", "Hf", "Hf", "Hf", "Hf", "Hf", "N", "N", "N", "N", "N", "N", "N", "N", "Hf", "Hf", "Hf", "Hf", "Hf", "Hf", "Hf", "Hf", "N", "N", "N", "N", "N", "N", "N", "N", "Hf", "Hf", "Hf", "Hf", "Hf", "Hf", "Hf", "Hf", "N", "N", "N", "N", "N", "N", "N", "N"], "positions": [[2.257, 4.515, 2.0], [4.515, 6.772, 2.0], [2.257, 0.0, 2.0], [4.515, 2.257, 2.0], [6.772, 4.515, 2.0], [0.0, 6.772, 2.0], [6.772, 0.0, 2.0], [0.0, 2.257, 2.0], [4.515, 4.515, 2.0], [6.772, 6.772, 2.0], [4.515, 0.0, 2.0], [6.772, 2.257, 2.0], [0.0, 4.515, 2.0], [2.257, 6.772, 2.0], [0.0, 0.0, 2.0], [2.257, 2.257, 2.0], [4.515, 4.515, 4.257], [6.772, 6.772, 4.257], [4.515, 0.0, 4.257], [6.772, 2.257, 4.257], [0.0, 4.515, 4.257], [2.257, 6.772, 4.257], [0.0, 0.0, 4.257], [2.257, 2.257, 4.257], [6.772, 4.515, 4.257], [0.0, 6.772, 4.257], [6.772, 0.0, 4.257], [0.0, 2.257, 4.257], [2.257, 4.515, 4.257], [4.515, 6.772, 4.257], [2.257, 0.0, 4.257], [4.515, 2.257, 4.257], [6.772, 4.515, 6.525], [0.0, 6.772, 6.525], [6.772, 0.0, 6.525], [0.0, 2.257, 6.525], [2.257, 4.515, 6.525], [4.515, 6.772, 6.525], [2.257, 0.0, 6.525], [4.515, 2.257, 6.525], [0.0, 4.515, 6.538], [2.257, 6.772, 6.538], [0.0, 0.0, 6.538], [2.257, 2.257, 6.538], [4.515, 4.515, 6.538], [6.772, 6.772, 6.538], [4.515, 0.0, 6.538], [6.772, 2.257, 6.538], [0.0, 4.515, 8.698], [2.257, 6.772, 8.698], [0.0, 0.0, 8.698], [2.257, 2.257, 8.698], [4.515, 4.515, 8.698], [6.772, 6.772, 8.698], [4.515, 0.0, 8.698], [6.772, 2.257, 8.698], [2.257, 4.515, 8.835], [4.515, 6.772, 8.835], [2.257, 0.0, 8.835], [4.515, 2.257, 8.835], [6.772, 4.515, 8.835], [0.0, 6.772, 8.835], [6.772, 0.0, 8.835], [0.0, 2.257, 8.835]], "held_atoms": [0, 1, 2, 3, 4, 5, 6, 7, 8, 9, 10, 11, 12, 13, 14, 15, 16, 17, 18, 19, 20, 21, 22, 23, 24, 25, 26, 27, 28, 29, 30, 31], "kicked_atoms": [48], "direction_of_the_kick": [0, 0, 1], "moves_of_over_0.2_Å_by_the_end_of_the_trial_at_10.5_eV": {"Hf 48": [0.0, 0.0, 4.36]}}, "run_times": ["r²SCAN relaxation in VASP (64 atoms): 949 s on 32 vCPUs (AMD EPYC).", "single point in VASP (r²SCAN), 7 runs (63 to 64 atoms): 233 to 620 s each on 32 vCPUs (AMD EPYC).", "single points of a free atom or molecule in VASP, in several spin states (r²SCAN) (1 atoms): 712 s on 16 vCPUs (Intel Xeon).", "a leg of a r²SCAN trajectory in VASP, 15 runs (64 atoms): 1,565 to 7,478 s each on 32 vCPUs (AMD EPYC, Intel Xeon).", "single points in VASP (r²SCAN, r²SCAN+rVV10, PBEsol, RPBE), 2 runs (63 to 64 atoms): 265 to 367 s each on 32 vCPUs (AMD EPYC, Intel Xeon).", "single points of a free atom or molecule in VASP, in several spin states (r²SCAN, r²SCAN+rVV10, PBEsol, RPBE) (1 atoms): 642 s on 16 vCPUs (AMD EPYC).", "r²SCAN single point in VASP, with Bader's charges by critic2 (64 atoms): 305 s on 32 vCPUs (AMD EPYC)."]}